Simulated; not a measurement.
{"formula": "Rb2TlScBr6", "space_group": "R-3", "property": "refractive index and optical absorption", "method": {"name": "r²SCAN+rVV10 by independent particles, moved to HSE06's gap, without excitons, local fields, phonons or spin–orbit coupling", "program": "dft", "known_error": "In our tests on 54 crystals with direct gaps over 1.2 eV, it missed the refractive index measured below the gap by 3% on average, while Abbe numbers were about a quarter too high, and absorption near the edge was often only half the measured."}, "notes": ["If p, d or f levels of Tl form a band edge, spin–orbit coupling mixes them, which can brighten a weak or forbidden transition, though not one that parity forbids.", "The onsets share the error of HSE06's gap. In our tests on ten halides of Tl or Pb, HSE06 without spin–orbit coupling missed the measured gap by 0.3 eV on average, either way.", "In our tests on five halides of Tl or Pb, HSE06's gap with the coupling was 0.4 to 1.0 eV narrower than the measured one.", "Coordinates of k are in the reciprocal axes of the conventional cell.", "The remaining notes are on the crystal's structure and ground state.", "The gap of a halide in r²SCAN+rVV10 is typically 25 to 35% too narrow, by our tests.", "With spin–orbit coupling a gap in r²SCAN+rVV10 is usually too narrow, so it needn't be nearer the real one than the gap without."], "caution": "Some of these results are doubtful; see the notes after them.", "values": {"refractive_index_at_long_wavelengths": 1.86, "electronic_permittivity": 3.45, "refractive_index_at_589_nm": 1.92, "refractive_index_at_589_nm_by_polarisation": {"across c": 1.93, "along c": 1.89}, "birefringence_at_long_wavelengths": 0.037, "birefringence_at_589_nm": 0.041, "abbe_number": 19, "onset_of_direct_absorption_at_1_per_μm_eV": 4.01, "onset_above_band_gap_eV": 0.02, "onset_of_direct_absorption_at_10_per_μm_eV": 4.16, "direct_absorption_at_589_nm_per_μm": 0, "efficiency_of_an_ideal_solar_cell_0.5_μm_thick_by_direct_absorption_percent": 0.0}, "structure": {"cell": {"a": 8.267, "c": 18.096}, "sites": [["Rb", "6c", 0, 0, 0.2545], ["Tl", "3a", 0, 0, 0], ["Sc", "3b", 0, 0, 0.5], ["Br", "18f", 0.0474, 0.4353, 0.2503]], "relaxed_in": "r²SCAN+rVV10", "starting_structure": "a calculated one from the Open Quantum Materials Database"}, "ground_state": {"method": "r²SCAN+rVV10", "program": "dft", "energy_above_hull_meV_per_atom": 34, "magnetic_order": "none"}, "notes_on_the_results": {"notes": ["Every transition is moved up by 0.78 eV, which makes the least direct gap 4.01 eV, as in HSE06. The band gap in HSE06 is 3.99 eV, and without phonons nothing is absorbed between the two.", "The transition across r²SCAN+rVV10's least direct gap, at the zone-boundary point k = (0.5, 0, 0.5), is weak: its Kane energy 2|p|²/m is 0.71 eV, as a mean over polarisations (0.42 across c and 1.3 along c). The first transition at that point whose mean Kane energy is 1 eV or more lies 0.83 eV higher.", "The polarisations' onsets lie close together: their spread, from where one reaches 1 per μm to where all do, is 0.01 eV.", "Up to 11 eV, the mean ε₂, smoothed by 0.1 eV, has 5 peaks, of which the lowest in energy and the most prominent are 1.7 at 4.3 eV, 5.1 at 5.2 eV, 3.6 at 7.1 eV and 3.8 at 9.5 eV.", "Spin–orbit coupling, which is left out, narrows the least direct gap by 0.14 eV, and may move the onsets by as much.", "The remaining notes are on the crystal's structure and ground state.", "Another structure of this formula, one from Alexandria in space group P2_1/c, lies 13 meV per atom below the crystal."]}, "run_times": {"this_property": ["HSE06 single point with band energies (10 atoms, 16 k-points, bands at 4 k-points): 20 s on 16 vCPUs (Intel Xeon).", "r²SCAN+rVV10 single point with independent-particle optics (10 atoms, 4×4×4 k-mesh, 108 bands, k·p interpolation between the k-points): 41 s on 4 vCPUs (Intel Xeon).", "r²SCAN+rVV10 single point with independent-particle optics (10 atoms, 4×4×4 k-mesh, 1 k-point for the optics, 30 empty bands): 36 s on 4 vCPUs (Intel Xeon).", "Together these used 10 vCPU-minutes."]}}